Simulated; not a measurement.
{"material": "amorphous Hf₅₉Al₁₈Zr₁₈Ti₅ oxide", "nominal_atomic_percent": {"Al": 6.19, "Hf": 20.27, "O": 65.64, "Ti": 1.72, "Zr": 6.19}, "how_its_cells_were_made": "The learned potential PET-MAD-S 1.6 cooled 6 melts of about 99 atoms (starting temperature 3900 to 4400 K) at 86 to 96 K/ps, with its pressure corrected to DFT's, to 45% of their starting temperature, and then to 300 K in a few ps. VASP, in r²SCAN+rVV10 without spin, then relaxed each glass's atoms and volume at 0 K. Springs kept the hot anions from pairing. So fast a quench leaves more disorder than a real glass has, and the composition may really crystallise or unmix.", "cell": "Number 4 of 6. One cell's values scatter about the glass's.", "atoms_in_the_cell": {"Al": 6, "Hf": 20, "O": 65, "Ti": 2, "Zr": 6}, "structure": {"method": "A learned potential's quench, last relaxed in r²SCAN+rVV10 by our DFT code.", "cubic_cell_side_angstrom": 10.477, "positions_angstrom": {"Al": [[0.56, 0.67, 7.26], [7.49, 4.13, 4.13], [3.06, 1.25, 5.28], [3.3, 2.75, 1.05], [3.96, 0.02, 0.7], [10.1, 8.61, 8.03]], "Hf": [[9.3, 8.19, 1.02], [5.47, 2.39, 3.02], [0.96, 5.3, 1.5], [8.68, 5.91, 9.32], [6.05, 2.95, 9.6], [6.22, 4.98, 6.94], [4.92, 8.25, 4.97], [0.55, 5.84, 6.82], [1.49, 8.75, 5.37], [0.54, 3.48, 9.36], [3.63, 4.77, 4.14], [6.01, 1.26, 6.1], [9.24, 0.14, 4.72], [6.77, 10.22, 9.36], [9.13, 7.24, 3.94], [6.53, 5.19, 1.6], [1.52, 10.08, 2.48], [8.86, 2.99, 6.58], [9.6, 0.53, 9.94], [5.55, 7.32, 9.81]], "O": [[7.9, 0.64, 3.15], [8.01, 8.3, 2.59], [0.22, 3.79, 2.78], [4.67, 1.06, 4.46], [10.34, 9.66, 6.43], [6.8, 6.34, 8.37], [8.12, 9.88, 0.5], [2.09, 2.47, 8.38], [7.26, 4.51, 10.22], [10.03, 4.93, 0.05], [8.04, 1.06, 6.21], [4.8, 4.23, 8.45], [2.25, 0.36, 6.78], [3.77, 7.15, 9.08], [2.35, 5.4, 5.92], [7.65, 6.98, 0.32], [0.0, 1.6, 5.79], [1.96, 3.78, 0.45], [5.05, 6.53, 1.17], [8.94, 2.93, 4.35], [0.04, 4.15, 5.78], [2.12, 0.07, 4.35], [6.03, 9.7, 5.96], [5.58, 9.27, 0.29], [10.14, 2.16, 0.44], [4.09, 2.07, 6.66], [5.63, 1.0, 8.25], [6.49, 2.72, 4.79], [9.56, 4.48, 8.06], [0.13, 9.79, 0.93], [5.63, 4.55, 3.41], [5.35, 0.84, 1.69], [9.99, 1.87, 8.26], [2.39, 5.62, 2.82], [2.02, 6.86, 0.68], [2.16, 8.23, 3.4], [4.25, 6.68, 3.85], [10.35, 9.17, 3.73], [5.15, 8.9, 3.1], [7.96, 5.65, 3.22], [0.27, 7.02, 5.17], [4.64, 4.54, 5.89], [7.59, 1.58, 9.89], [3.31, 8.43, 5.96], [1.23, 7.75, 7.65], [5.21, 3.59, 0.95], [2.32, 2.92, 5.05], [3.28, 9.86, 9.49], [10.05, 7.6, 9.69], [7.86, 4.76, 5.79], [0.56, 10.06, 8.81], [1.62, 4.96, 8.35], [3.59, 3.11, 2.82], [0.06, 1.21, 3.27], [9.13, 7.11, 7.44], [2.61, 1.04, 1.46], [7.02, 3.18, 7.6], [6.13, 6.93, 5.93], [8.47, 9.59, 8.4], [7.4, 3.26, 2.32], [8.28, 8.68, 5.16], [4.15, 1.82, 10.13], [5.98, 8.7, 8.34], [3.05, 9.03, 1.29], [10.2, 6.85, 2.21]], "Ti": [[3.3, 7.34, 2.3], [0.54, 2.96, 4.48]], "Zr": [[3.13, 4.02, 7.25], [3.5, 0.99, 8.34], [7.35, 8.18, 6.92], [9.19, 2.35, 2.28], [6.65, 9.75, 2.19], [2.17, 8.12, 9.57]]}}, "density": {"method": "The volume that VASP's r²SCAN+rVV10 gave after the learned potential's quench.", "known_error": "It was 4% from the measured density (root mean square) in 45 oxide glasses and dense films.", "g_per_cm3": 7.82}, "thermal_conductivity": {"method": "Calculated by the harmonic theory of Allen and Feldman, in r²SCAN+rVV10 without spin, by our plane-wave PAW DFT code. That relaxed the cell's atoms again at its volume, to 0.003 eV/Å, and found its force constants by perturbation theory, at 500 eV and Γ. They were interpolated to 4×4×4 wavevectors, with the long-ranged forces of the Born charges. A mode's diffusivity sums its couplings to the others by the heat flux, and we gave that sum's delta function a Gaussian's standard deviation of 1.2 meV, which is four spacings of the lower half of the modes. The modes have Bose–Einstein statistics, and the structure is frozen at every temperature. Anharmonicity, the long free paths of sound waves, any electrons' heat and a film's interfaces are left out.", "known_error": "It usually reads low, and it failed its check on films. For about 55 bulk oxide glasses at room temperature, it gave a median 0.8 of the measured value, and 0.65 to 1.1 for eight in ten. About a quarter of those were measured as diffusivities, which we multiplied by our own heat capacities. For 19 oxide and nitride films the median was 0.8 too, but that range was 0.5 to 1.6, and it predicted the changes between one laboratory's films no better than assuming none. In–Zn and In–Ga–Zn oxides read 0.45 to 0.75, and no oxide of Hf or Zr could be checked. Other temperatures are nearly unchecked, and the cold values can be much lower still, as Si₃N₄'s was at 100 K.", "at_300_k_w_per_m_k": 0.906, "along_x_y_and_z_at_300_k_w_per_m_k": [0.889, 0.926, 0.904], "by_temperature_w_per_m_k": {"100 K": 0.414, "150 K": 0.595, "200 K": 0.733, "250 K": 0.834, "300 K": 0.906, "400 K": 0.997, "500 K": 1.05, "600 K": 1.08}}, "dielectric_response": {"method": "Perturbation theory in r²SCAN+rVV10 by our DFT code, on a shifted 2×2×2 mesh, with the ions' part from the harmonic modes at Γ. One soft mode can dominate that part in a cell.", "known_error": "These weren't themselves checked against measurements. In 356 oxide cells both constants were a median 2% above those of a method in VASP, whose static constant erred by about 25% against measured oxides. That one was 1.6 to 1.8 times too high for five of nine films with much La or Zr, and only 0.4 to 0.6 of the four highest measured constants, those of Nb₂O₅, SrTa₂O₆, LaLuO₃ and a bismuth borate.", "electronic_dielectric_constant": 4.42, "static_dielectric_constant": 20.3, "mean_born_charges_e": {"Al": 3.14, "Hf": 5.05, "O": -2.47, "Ti": 4.8, "Zr": 5.16}}, "run_times": ["r²SCAN+rVV10 relaxation, perturbation theory with a field and Allen–Feldman sums in our DFT code (99 atoms): 559 s on 16 vCPUs (AMD EPYC)."]}